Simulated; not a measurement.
{"formula": "C6H8O2", "space_group": "C2/m", "property": "Bader charges", "method": {"name": "r²SCAN+rVV10, with Bader's analysis of the density", "program": "our DFT code", "known_error": "In our tests on over 100 crystals, our DFT code's and VASP's mean charges of an element differed by 0.01 e in the median, and by about 0.3 e at most, in perchlorates, where our DFT code's match a calculation with all the electrons."}, "notes": ["Sites are numbered by element in the order of the structure's list, and are given only where an element's atoms differ by 0.05 e or more.", "A Bader charge is not an oxidation state: in a salt it's usually smaller, and in an alloy it also counts how the atoms share the space.", "Our own script averages the atoms' charges, and gives any maximum of the density on a bond between two like atoms of a non-metal or metalloid to those atoms.", "The remaining notes are on the crystal's structure and ground state.", "In a crystal of molecules, the gap in r²SCAN+rVV10 was typically 35 to 45% narrower than by G₀W₀ in our tests."], "values": {"mean_charges_e": {"C": 0.29, "H": 0.05, "O": -1.07}, "charges_of_unlike_sites_e": {"C1": 0.48, "C2": 0.45, "C3": 0.41, "C4": -0.02, "H1": 0.09, "H2": 0.03, "H3": 0.08, "H4": 0.04, "H5": 0.04}, "mean_basin_volumes_Å3": {"C": 7.8, "H": 6.1, "O": 13.6}}, "structure": {"cell": {"a": 9.436, "b": 6.466, "c": 8.2, "beta": 99.52}, "sites": [["C", "4i", 0.1788, 0, 0.4186], ["C", "4i", 0.2757, 0, 0.1988], ["C", "8j", 0.0865, 0.1586, 0.3047], ["C", "8j", 0.1803, 0.1937, 0.1719], ["H", "4i", 0.1791, 0, 0.5509], ["H", "4i", 0.3713, 0, 0.1403], ["H", "8j", 0.04, 0.2941, 0.3546], ["H", "8j", 0.1165, 0.2018, 0.0485], ["H", "8j", 0.2469, 0.3318, 0.1963], ["O", "4i", 0.0209, 0, 0.7511], ["O", "4i", 0.3182, 0, 0.3767]], "relaxed_in": "r²SCAN+rVV10", "starting_structure": "a measured one from the Crystallography Open Database"}, "ground_state": {"method": "r²SCAN+rVV10", "program": "our DFT code", "energy_above_hull_meV_per_atom": 266, "magnetic_order": "none"}, "notes_on_the_results": {"notes": ["The remaining notes are on the crystal's structure and ground state.", "Its volume ends 7% smaller than in the measured structure from which it began. The calculation leaves out thermal and zero-point expansion.", "Another structure of this formula, a measured one (COD 2022053) in space group C2/m too, made of separate C₆H₈O₂ molecules whose atoms are bonded differently, lies 133 meV per atom below the crystal."]}, "run_times": {"this_property": ["Our DFT code, r²SCAN+rVV10 single point with Bader charges (32 atoms, 180 k-points): 16 s on 16 vCPUs (Intel Xeon)."]}}